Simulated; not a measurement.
{"material": "amorphous SiO₂/largely crystalline HfO₂ with an oxide layer of 75% Sm and 25% Ta", "family": "dipole layers between amorphous silica and largely crystalline hafnia", "design": {"dopant": "Sm", "codopant": "Ta", "share": 25}, "added_cations_1e14_per_cm2": {"Sm": 5.44, "Ta": 1.81}, "method": "Learned potentials made this structure. NEP89 quenched the two films, and PET-MAD relaxed them, and then, with every mass set to 25 u, melted the middle of the stack at 5000 K, held it at 3200 K for 4.5 ps, cooled it to 1400 K in 9 ps and then to 100 K, and relaxed it. r²SCAN in our DFT code at 500 eV (PAW, Γ point, dipole correction) then relaxed it for up to 12 steps, towards 0.12 eV/Å. Atoms tagged 0 stayed where the potentials put them, and those tagged 2 moved as one body. The undoped stacks' and crystalline oxides' values were calculated beforehand in our DFT code, with the same PAW files. A threshold shift is the vacuum step of a blank, which is the same stack with a layer of HfO₂, less this stack's. The learned potential is poor for open 4f shells, so it melted Y in place of Sm, and only the DFT relaxation tells the two apart. There Sm is trivalent, with its 4f electrons held in the core, so their levels are left out of the gap.", "check_against_measurements": "This method missed its check: for six elements, differences between mean shifts were 0.32 V off, where 0.25 was allowed and predicting no change gives 0.44. That supports a large change's direction, and not its size. The other quantities are unchecked. No measured shift was compared for Sm.", "limits": "There is no silicon channel, gate metal or fixed charge, and the layer was put at the interface by hand. The potentials have no explicit long-range electrostatics. PET-MAD's energies favour large dipoles more than r²SCAN's do, so it probably exaggerates differences between layers. The slab's free faces can set its gap. The melt's height is fixed by an assumed volume for each oxide, which the added thickness mostly repeats.", "note": "This is one small glass. Its step scatters from glass to glass by 0.6 to 1.2 V, depending on the layer, so only the mean of many is a prediction. A state's shares are as our DFT code divides it among the atoms, and another division would give other shares.", "caution": "Some of these results are doubtful; see the notes after them.", "zero_of_the_shifts": "The blank only adds HfO₂ to HfO₂, which should shift nothing, yet its vacuum step lies 0.26 ± 0.05 V from that of the stack with no layer, for an unknown cause. So the zero of these shifts is unsure by about that much, and those from the blank were mostly more negative than the measured ones.", "threshold_shift_of_all_cells_V": {"mean": -0.351, "standard_error": 0.07, "cells": 128, "mean_from_the_stack_with_no_layer": -0.087}, "r2SCAN": {"vacuum_step_hafnia_less_silica_eV": -0.742, "slab_gap_eV": 3.389, "highest_filled_state_shares": {"Si": 0.0, "O": 0.94, "Hf": 0.06, "Sm": 0.01, "Ta": 0.0}, "lowest_empty_state_shares": {"Si": 0.38, "O": 0.57, "Hf": 0.01, "Sm": 0.03, "Ta": 0.01}, "threshold_shift_V": -0.65, "largest_force_left_eV_per_angstrom": 0.072, "dopants": {"Sm": {"effective_coordination_number": 5.53, "oxygen_bond_angstrom": 2.328, "share_of_its_oxygens_on_Si": 0.14, "share_of_its_oxygens_on_Hf": 0.79}, "Ta": {"effective_coordination_number": 4.46, "oxygen_bond_angstrom": 1.894, "share_of_its_oxygens_on_Si": 0.4, "share_of_its_oxygens_on_Hf": 0.5}}, "Si_O_Si_bridges": 44, "oxygens_on_one_Si": 7, "O_O_bonds": 0}, "structure_from_the_learned_potentials": {"cell_angstrom": [10.5, 10.5, 29.0], "elements": "Si O O O O O O O O O Si Si O Si O O O O O Si O O Si Si Si O O Si O O O O O Si Si Si Si O O O Si O Si O O Si O Si O O O O O O O Si Si O O Si O Si Si O O Si O O O O O Si Hf Hf O Hf Hf O O O Hf O Hf O O O O O O O O O O O Hf Hf O O O O O O O O O O O Hf O O O Hf O Hf Hf O Hf O O Hf O Hf Hf O O Hf O O Hf O O Hf Hf O Hf O O O Hf O Hf O O Hf O Sm O Sm O Sm O O O Ta O O O O Sm Ta O O O O Sm Sm", "tags": "0100100000001111101000011001101000111101010101101010101100100110000111101112121222122222222111221122211212211212121112121222111221112121111212211111111111111111111111", "positions_angstrom": [[1.001, 0.464, 6.07], [0.842, 9.241, 9.872], [0.733, 9.462, 5.444], [10.414, 1.648, 5.729], [2.939, 9.123, 11.712], [9.079, 9.995, 8.408], [3.467, 5.588, 7.283], [7.79, 6.24, 5.082], [2.524, 7.428, 5.457], [0.857, 7.606, 7.395], [3.625, 1.691, 6.534], [9.263, 5.832, 5.665], [7.253, 4.302, 15.442], [4.511, 9.565, 11.677], [6.879, 2.982, 12.629], [4.215, 3.867, 11.864], [7.916, 6.757, 11.034], [1.061, 4.887, 7.632], [0.611, 10.3, 12.245], [0.24, 6.236, 8.025], [2.949, 3.075, 7.021], [9.174, 3.035, 7.762], [0.988, 7.881, 5.793], [8.825, 5.587, 10.356], [0.498, 3.715, 13.514], [4.939, 6.402, 5.134], [7.831, 2.153, 5.704], [0.041, 1.238, 11.745], [10.228, 6.13, 9.622], [4.55, 7.909, 7.215], [4.806, 2.147, 9.773], [6.599, 3.22, 7.762], [0.977, 0.293, 7.676], [2.572, 4.368, 7.895], [8.098, 2.88, 11.62], [0.094, 10.419, 9.002], [0.732, 6.496, 13.073], [7.44, 9.11, 10.267], [10.41, 6.859, 5.073], [5.553, 8.268, 11.837], [3.802, 6.824, 6.25], [7.741, 2.485, 10.064], [9.294, 2.764, 6.138], [7.92, 4.917, 9.203], [5.089, 1.95, 5.866], [6.657, 7.764, 10.753], [2.986, 4.09, 9.462], [7.906, 3.385, 8.739], [0.855, 2.387, 12.6], [3.947, 0.714, 7.768], [4.873, 0.189, 12.744], [9.305, 6.053, 7.289], [0.114, 1.181, 10.086], [6.349, 5.993, 7.244], [0.93, 4.955, 12.548], [4.037, 3.36, 10.424], [7.565, 9.588, 8.738], [6.233, 4.165, 5.308], [0.908, 7.617, 11.944], [6.339, 5.727, 5.638], [6.504, 0.295, 8.512], [4.995, 0.66, 9.012], [1.354, 9.075, 11.432], [2.498, 0.951, 5.623], [7.126, 8.416, 7.719], [6.422, 2.822, 6.175], [9.533, 4.225, 5.413], [9.695, 6.527, 13.533], [5.748, 7.141, 9.54], [1.39, 3.823, 14.898], [4.614, 10.082, 10.116], [5.906, 7.376, 7.95], [4.681, 8.266, 16.573], [1.776, 8.561, 19.522], [8.016, 6.873, 15.576], [8.831, 7.072, 23.499], [5.222, 3.186, 19.642], [1.827, 8.327, 21.914], [3.614, 9.366, 15.173], [1.83, 0.352, 22.109], [3.58, 9.739, 22.398], [5.329, 8.327, 21.916], [6.964, 0.152, 17.618], [0.083, 5.923, 23.922], [3.579, 3.116, 23.869], [8.83, 5.6, 22.112], [0.08, 8.362, 23.871], [5.328, 3.076, 21.913], [7.076, 3.115, 23.868], [7.079, 8.365, 23.874], [3.581, 0.676, 23.923], [1.826, 3.374, 18.257], [2.165, 5.7, 17.184], [10.282, 1.674, 20.02], [3.58, 4.488, 22.398], [0.08, 9.737, 22.4], [0.355, 8.951, 17.825], [4.351, 6.568, 15.351], [0.08, 3.114, 23.867], [7.079, 0.675, 23.927], [1.83, 3.077, 21.913], [7.25, 6.864, 19.969], [5.682, 1.402, 18.707], [3.58, 5.925, 23.925], [7.125, 3.892, 20.232], [8.829, 8.327, 21.916], [5.332, 0.351, 22.108], [8.942, 3.214, 19.606], [0.553, 1.46, 16.347], [5.329, 5.602, 22.109], [3.793, 3.846, 15.322], [7.079, 9.738, 22.402], [0.269, 4.214, 20.208], [1.831, 7.072, 23.496], [9.961, 0.152, 18.661], [8.21, 9.588, 19.198], [3.887, 0.276, 18.704], [8.829, 0.351, 22.113], [3.378, 4.326, 20.248], [5.33, 1.823, 23.496], [8.919, 7.049, 17.906], [8.83, 1.823, 23.498], [5.329, 7.073, 23.498], [7.078, 5.926, 23.922], [3.533, 9.498, 20.288], [9.34, 8.312, 16.381], [8.447, 1.619, 18.32], [0.08, 0.675, 23.923], [1.831, 1.824, 23.496], [6.204, 9.424, 15.996], [0.036, 9.448, 20.31], [1.853, 5.404, 19.253], [7.078, 4.488, 22.398], [5.438, 9.427, 18.392], [0.081, 4.488, 22.397], [6.754, 1.477, 16.024], [6.737, 5.768, 13.246], [1.713, 0.493, 18.836], [8.98, 7.757, 19.753], [1.832, 5.602, 22.106], [1.702, 2.325, 19.981], [3.576, 8.366, 23.868], [8.829, 3.077, 21.914], [2.124, 2.624, 16.462], [5.456, 4.222, 18.098], [7.155, 5.557, 17.594], [1.838, 6.554, 14.258], [5.507, 4.111, 13.769], [3.056, 6.932, 19.637], [5.086, 0.419, 14.863], [8.888, 4.076, 17.813], [8.946, 4.338, 11.45], [9.477, 3.824, 14.159], [8.216, 5.555, 14.276], [3.625, 1.772, 20.035], [5.487, 6.9, 17.739], [3.021, 8.914, 17.733], [0.282, 8.587, 15.17], [1.705, 9.835, 16.132], [2.855, 5.53, 15.483], [0.497, 6.896, 19.686], [8.825, 10.197, 16.747], [9.017, 1.62, 12.114], [3.448, 1.144, 16.635], [5.186, 7.594, 19.755], [8.627, 2.579, 16.164]]}, "structure_after_r2SCAN": {"cell_angstrom": [10.5, 10.5, 29.0], "elements": "Si O O O O O O O O O Si Si O Si O O O O O Si O O Si Si Si O O Si O O O O O Si Si Si Si O O O Si O Si O O Si O Si O O O O O O O Si Si O O Si O Si Si O O Si O O O O O Si Hf Hf O Hf Hf O O O Hf O Hf O O O O O O O O O O O Hf Hf O O O O O O O O O O O Hf O O O Hf O Hf Hf O Hf O O Hf O Hf Hf O O Hf O O Hf O O Hf Hf O Hf O O O Hf O Hf O O Hf O Sm O Sm O Sm O O O Ta O O O O Sm Ta O O O O Sm Sm", "tags": "0100100000001111101000011001101000111101010101101010101100100110000111101112121222122222222111221122211212211212121112121222111221112121111212211111111111111111111111", "positions_angstrom": [[1.001, 0.464, 6.07], [0.867, 9.203, 9.792], [0.733, 9.462, 5.444], [10.414, 1.648, 5.729], [2.958, 9.174, 11.667], [9.079, 9.995, 8.408], [3.467, 5.588, 7.283], [7.79, 6.24, 5.082], [2.524, 7.428, 5.457], [0.857, 7.606, 7.395], [3.625, 1.691, 6.534], [9.263, 5.832, 5.665], [7.545, 4.128, 15.248], [4.535, 9.538, 11.554], [6.957, 2.842, 12.596], [4.25, 3.847, 11.843], [7.96, 6.773, 10.986], [1.061, 4.887, 7.632], [0.596, 10.2, 12.168], [0.24, 6.236, 8.025], [2.949, 3.075, 7.021], [9.174, 3.035, 7.762], [0.988, 7.881, 5.793], [8.841, 5.573, 10.346], [0.754, 3.639, 13.286], [4.939, 6.402, 5.134], [7.831, 2.153, 5.704], [0.13, 1.173, 11.668], [10.236, 6.115, 9.611], [4.55, 7.909, 7.215], [4.765, 2.06, 9.808], [6.599, 3.22, 7.762], [0.977, 0.293, 7.676], [2.572, 4.368, 7.895], [8.171, 2.821, 11.588], [0.097, 10.388, 8.972], [0.901, 6.39, 12.862], [7.438, 9.112, 10.265], [10.41, 6.859, 5.073], [5.558, 8.242, 11.816], [3.802, 6.824, 6.25], [7.802, 2.44, 10.034], [9.294, 2.764, 6.138], [7.911, 4.91, 9.209], [5.089, 1.95, 5.866], [6.678, 7.748, 10.743], [3.004, 4.059, 9.445], [7.906, 3.385, 8.739], [1.071, 2.289, 12.402], [3.947, 0.714, 7.768], [4.962, 0.273, 12.444], [9.305, 6.053, 7.289], [0.155, 1.151, 10.026], [6.349, 5.993, 7.244], [1.148, 4.865, 12.293], [4.027, 3.31, 10.424], [7.565, 9.588, 8.738], [6.233, 4.165, 5.308], [1.083, 7.514, 11.745], [6.339, 5.727, 5.638], [6.504, 0.295, 8.512], [4.988, 0.615, 8.999], [1.396, 9.026, 11.338], [2.498, 0.951, 5.623], [7.126, 8.416, 7.719], [6.422, 2.822, 6.175], [9.533, 4.225, 5.413], [9.85, 6.39, 13.234], [5.77, 7.118, 9.534], [1.7, 3.751, 14.624], [4.604, 9.907, 9.955], [5.906, 7.376, 7.95], [5.012, 8.036, 16.209], [2.056, 8.242, 19.201], [8.252, 6.727, 15.358], [9.107, 6.763, 23.23], [5.48, 2.88, 19.402], [2.104, 8.017, 21.645], [3.966, 9.137, 14.826], [2.107, 0.042, 21.84], [3.856, 9.429, 22.129], [5.606, 8.017, 21.647], [7.257, -0.073, 17.382], [0.359, 5.613, 23.653], [3.856, 2.806, 23.6], [9.106, 5.29, 21.844], [0.356, 8.053, 23.602], [5.605, 2.767, 21.644], [7.352, 2.805, 23.599], [7.356, 8.056, 23.605], [3.858, 0.366, 23.654], [2.086, 3.138, 17.965], [2.287, 5.615, 16.974], [10.609, 1.379, 19.817], [3.856, 4.178, 22.129], [0.356, 9.428, 22.132], [0.64, 8.704, 17.543], [4.526, 6.272, 15.004], [0.357, 2.805, 23.598], [7.355, 0.366, 23.658], [2.107, 2.768, 21.644], [7.557, 6.489, 19.648], [5.949, 1.13, 18.453], [3.857, 5.615, 23.656], [7.401, 3.598, 19.936], [9.105, 8.017, 21.647], [5.608, 0.042, 21.84], [9.236, 2.892, 19.395], [0.91, 1.31, 15.786], [5.605, 5.292, 21.84], [3.952, 3.659, 15.33], [7.356, 9.428, 22.134], [0.554, 3.921, 19.963], [2.108, 6.762, 23.227], [10.24, -0.135, 18.478], [8.48, 9.241, 18.913], [4.145, 0.005, 18.393], [9.105, 0.041, 21.844], [3.605, 3.992, 19.986], [5.607, 1.513, 23.227], [9.278, 6.776, 17.638], [9.106, 1.514, 23.229], [5.606, 6.763, 23.23], [7.355, 5.616, 23.654], [3.777, 9.214, 19.982], [9.552, 8.144, 16.16], [8.706, 1.318, 18.2], [0.357, 0.366, 23.654], [2.107, 1.515, 23.227], [6.585, 9.19, 15.71], [0.336, 9.145, 20.042], [2.086, 5.106, 19.006], [7.355, 4.179, 22.129], [5.698, 9.183, 18.037], [0.357, 4.179, 22.128], [7.08, 1.278, 15.849], [6.929, 5.714, 13.112], [1.97, 0.29, 18.443], [9.272, 7.426, 19.491], [2.109, 5.293, 21.837], [2.004, 2.067, 19.7], [3.852, 8.056, 23.599], [9.105, 2.767, 21.645], [2.482, 2.402, 16.19], [5.615, 3.97, 17.894], [7.467, 5.236, 17.437], [1.96, 6.442, 14.086], [5.611, 4.117, 13.776], [3.3, 6.623, 19.36], [5.433, 0.309, 14.59], [9.303, 3.747, 17.604], [8.966, 4.309, 11.422], [9.762, 3.717, 13.947], [8.434, 5.414, 14.074], [3.894, 1.452, 19.773], [5.763, 6.638, 17.347], [3.32, 8.628, 17.41], [0.386, 8.385, 14.847], [1.956, 9.616, 15.76], [2.947, 5.358, 15.29], [0.759, 6.61, 19.449], [9.18, 10.09, 16.523], [9.138, 1.601, 12.093], [3.782, 0.911, 16.37], [5.437, 7.321, 19.433], [9.069, 2.277, 15.884]]}, "notes_on_the_results": {"known_limit": "Where our DFT code holds a lanthanide's 4f shell in the core, it uses pslibrary's PAW files with an added f projector. That projector was set by agreement with VASP, so a repeat in VASP isn't wholly independent. "}, "run_times": ["melt and quench of 2 cells with the learned potential PET-MAD, 64 runs (166 atoms): 3,091 to 5,809 s each on 4 vCPUs (AMD EPYC, Intel Xeon).", "r²SCAN relaxation in our DFT code, 128 runs (166 atoms): 147 to 1,119 s each on 16 vCPUs (AMD EPYC, Intel Xeon).", "HSE06 single point in our DFT code, 4 runs (166 atoms): 480 to 665 s each on 16 vCPUs (AMD EPYC)."]}